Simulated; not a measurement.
{"film": "amorphous In–Ga–Zn oxide (In:Ga:Zn = 1:1:4)", "defect": "an oxygen vacancy", "method": "Plane-wave PAW DFT in VASP 6.6.1, with the potentials In_d, Ga_d_GW, Zn, O and H, at 450 eV, in a periodic amorphous cell of about 72 metal atoms, made self-consistent at the one k-point (¼, ¼, ¼). Each run begins with a rough one in PBEsol, which in a charged cell gives a BRMIX warning, as it starts from neutral atoms. Every run is a single point at a structure that r²SCAN relaxed in our DFT code, in a cell that a learned potential had quenched. A defect's structure is a minimum from a search about one site. It needn't be the lowest there, nor its charge the stable one. The cell has one defect for about 100 O, and a uniform background cancels any charge. Its O are matched to the perfect film's by the least movement, which also names any vacant site, and a distance from the defect is from the nearest of that site and its H. r²SCAN and LAK are meta-GGAs, and HSE06 is a screened hybrid. A shift is a core electron's binding energy, as XPS sees it, less its element's mean in the perfect cell. An initial-state shift has no hole, and is that of the depth of r²SCAN's 1s level, for the metals too. A shift with the hole comes from the cost in total energy of taking an electron from one atom's O 1s, In 3d, Ga 2p or Zn 2p shell and out of the cell, while the valence electrons relax, without spin, and the atoms and the other core electrons are held. That cost less the 1s level's depth is set against its mean over eight O, or two atoms of that metal, drawn at random from the perfect cell, and the difference is added to the initial-state shift. A defect's cell is aligned with the perfect one on the levels of the half of the atoms that lie furthest from the defect. The atoms described are any hydroxyl's O, the nearest metal to any H on metal and, where electrons are trapped, the nearby metal or pair of metals whose spheres gain most s electrons in r²SCAN. Beside an H, those must also match the metals that hold the electrons in our DFT code. If that leaves no O or no metal, the most changed one is added, which is that within 4 Å whose 1s level the defect moves most, up or down. In, Ga and Zn count as bonded to O within 2.65, 2.35 and 2.5 Å, and to H within 2.45, 2.2 and 2.25, and H to O within 1.3.", "film's_making": "The film is modelled by 6 cubic, periodic and stoichiometric cells of 156 atoms, with no surface and no hydrogen of their own. A learned potential cooled each from a melt, at 10 K/ps from 1,900 to 700 K, at no pressure. 2 more of this film's cells were dropped for beginning to crystallise. r²SCAN relaxed the cells to zero pressure, though a cube keeps a shear stress of about 1 GPa, and aged them: it put a vacancy (neutral, and +2) or a proton at each O, or a hydride beside each metal atom, relaxed, undid that and relaxed again, and kept any form that was over 0.04 eV lower with no O–O or metal–metal bond. A wider search can still find lower ones. A sputtered or ALD film isn't made so, and its structure may differ.", "known_errors": "An initial-state shift can have the wrong sign beside a defect: in our first 450 or so defects, r²SCAN's hole added 0.4 to 1.0 eV at a hydroxyl, and took 0.3 to 1.0 eV from a metal with trapped electrons, 0.2 ± 0.1 from a hydride's metal and 0.1 ± 0.2 from an O beside a vacancy. Beside a charged defect that was alone, with no free carriers, the shifts would be roughly 0.2 eV higher for each positive charge and lower for each negative one, which can be 100% of them, and that isn't added. The few drawn atoms leave the zero of the shifts with a hole unsure by about 0.04 eV, or 8% of a shift of 0.5 eV. In five defects' cells, a cutoff of 600 eV or four k-points moved r²SCAN's shifts by at most 0.01 eV, or 2% of their mean size. Between gases, such shifts were within about 5% of those of PySCF with all electrons, though each metal had only two or three gases. No larger cell was tried, and no second code has repeated a film.", "lab_check": "Against hydroxyls' measured O 1s shifts in eight crystalline hydroxides and oxyhydroxides, r²SCAN's were 14% (0.16 eV) off on average, mostly too small, which passes our bar of 25%. LAK's and HSE06's were 12% off. In amorphous InGaZnO₄, ZnGa₂O₄ and ZnAl₂O₄, seven separations of O 1s from a metal's line, less the same in that metal's own oxide, were 92% (0.23 eV) off in r²SCAN, which misses that bar, though the sources themselves scatter by 0.1 to 0.3 eV. The shifts of metal–metal bonds in GaSe and InSe had the right sign and were 33% too small, but are too few for a test. No shift at a vacancy or a hydride was checked.", "series": "XPS shifts: oxygen vacancies in amorphous In–Ga–Zn oxide (In:Ga:Zn = 1:1:4)", "cell": {"name": "cell 1, site 131", "atoms_with_no_defect": "In12 Ga12 Zn48 O84", "side_Å": 12.49, "film's_density_g/cm³": 5.7}, "charge": "+2", "metals_about_the_vacant_site_in_the_perfect_film": "GaZn3", "atoms_within_4_Å_of_the_defect_or_described_below,_by_their_numbers_in_this_cell,_xyz_in_Å": "the vacant site: 0.00 0.00 0.00; Zn 27: -0.71 0.88 1.42; O 120: -1.89 -0.28 0.51; O 115: 0.56 1.97 0.43; Zn 70: 1.78 -1.33 0.54; Zn 50: -1.17 -1.97 0.22; Ga 20: 0.55 1.73 -1.44; O 104: -0.34 0.44 -2.45; O 149: 0.44 -2.16 1.51; O 110: -0.66 -2.47 -1.53; O 126: 2.80 0.20 1.13; Ga 13: -0.23 -1.35 -2.88; O 89: -0.01 0.41 3.22; O 140: 2.39 1.86 -1.48; Zn 26: 1.90 0.55 2.90; O 112: -1.84 2.45 1.81; O 151: -0.91 2.97 -1.77; Zn 24: -0.37 -1.55 3.22; In 8: 2.75 2.32 0.58; O 97: 2.89 -2.19 -0.81; Zn 36: -1.65 3.34 0.00; Zn 67: -3.49 -0.67 1.46", "about_this_form": ["The film doesn't go back once this defect is undone, so its changes include a lasting rearrangement."], "atoms": [{"line": "O 1s of atom 120", "is": "the most changed O within 4 Å", "neighbours_(and_how_many_O_each_metal_has)": "Zn at 1.87 Å (4 O), Zn at 1.89 Å (4 O), Zn at 1.89 Å (5 O)", "from_the_defect_Å": 1.98, "in_the_perfect_film": "Zn at 1.87 Å (3 O), Zn at 2.02 Å (5 O), Zn at 2.06 Å (4 O), Zn at 2.14 Å (5 O)", "moved_from_there_Å": 1.4, "initial-state_shift_in_r²SCAN_eV": -0.69, "of_which_the_change_from_the_perfect_film_eV": -0.94, "shift_with_the_hole_eV": {"r²SCAN": -0.69, "LAK": -0.69, "HSE06": -0.74}}, {"line": "Zn 2p of atom 50", "is": "the most changed metal within 4 Å", "neighbours": "O at 1.87, 1.88, 2.07 and 2.21 Å; nearest metal Zn at 2.88 Å", "from_the_defect_Å": 2.3, "in_the_perfect_film": "O at 1.87, 1.87 and 2.00 Å; nearest metal Ga at 2.83 Å", "moved_from_there_Å": 1.55, "initial-state_shift_in_r²SCAN_eV": -0.05, "of_which_the_change_from_the_perfect_film_eV": -1.17, "shift_with_the_hole_eV": {"r²SCAN": -0.13, "LAK": -0.14, "HSE06": -0.16}}], "other_atoms_within_4_Å": {"columns": "the atom (and its neighbours), its distance from the defect in Å, its initial-state shift in r²SCAN, and the change in that from the perfect film, in eV", "rows": ["Zn 27 (4 O) 1.82 -0.49 -0.45", "O 115 (InGaZn, was InZn3) 2.09 -0.28 0.56", "Zn 70 (3 O, was 4 O) 2.29 1.05 0.84", "Ga 20 (4 O) 2.31 0.20 -0.15", "O 104 (Ga2Zn) 2.51 0.10 -0.18", "O 149 (Zn4) 2.67 0.43 0.13", "O 110 (GaZn2) 2.98 -0.34 -0.57", "O 126 (InZn3) 3.03 0.28 0.52", "Ga 13 (4 O) 3.19 -0.28 -0.34", "O 89 (Zn4) 3.25 0.24 0.24", "O 140 (InGaZn) 3.37 -0.40 -0.10", "Zn 26 (4 O, was 5 O) 3.51 -0.10 0.35", "O 112 (GaZn3) 3.56 0.15 -0.13", "O 151 (GaZn3) 3.57 0.55 -0.10", "Zn 24 (4 O) 3.59 -0.29 -0.14", "In 8 (5 O) 3.64 0.06 0.41", "O 97 (InZn3) 3.72 0.60 0.53", "Zn 36 (4 O) 3.73 0.36 0.06", "Zn 67 (5 O) 3.84 -0.37 -0.54"]}, "initial-state_shifts_in_r²SCAN_of_the_cell's_83_O": {"mean_change_from_the_perfect_film_of_the_11_within_4_Å_eV": 0.0, "greatest_eV": {"here": 0.72, "at_the_same_sites_in_the_perfect_film": 0.8}, "number_over_+0.8_eV": {"here": 0, "at_the_same_sites_in_the_perfect_film": 1}}, "rough_addition_to_the_shifts_beside_the_defect_if_it_were_alone,_with_no_background_or_free_carriers,_as_a_point_charge_in_the_film's_calculated_static_permittivity_eV": 0.44, "mean_seconds_for_one_hole_on_16_vCPUs,_with_the_last_two_starting_from_r²SCAN's_orbitals": {"the start in PBEsol": 236, "r²SCAN": 326, "LAK": 383, "HSE06": 2540}, "run_times": ["r²SCAN ground state, with core levels and field gradients, in VASP, 2 runs (155 to 156 atoms): 545 to 739 s each on 16 vCPUs (AMD EPYC, Intel Xeon).", "single points with a core hole in r²SCAN, then LAK, then HSE06, in VASP, 2 runs (155 atoms): 2,907 to 4,067 s each on 16 vCPUs (AMD EPYC, Intel Xeon).", "LAK ground state, with core levels and field gradients, in VASP (155 atoms): 929 s on 16 vCPUs (Intel Xeon).", "HSE06 ground state, with core levels and field gradients, in VASP (155 atoms): 2,472 s on 16 vCPUs (Intel Xeon)."]}